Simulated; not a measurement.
{"reaction": "MoCl5(NHMe2) → MoCl5 + HNMe2", "what": "Loss of NHMe2 from pentachloro(dimethylamine)molybdenum as a neutral molecule, in the gas", "ligands": {"NHMe2": "dimethylamine"}, "about": "Each species is calculated as one uncharged molecule in vacuum, in its lowest form found, whatever its form in a real solid, liquid or vapour. Molecules are chosen to fill series, and some have never been made.", "series": ["Loss of NHMe2 from MCl5(NHMe2) as a neutral molecule, in the gas", "Loss of L from MoCl5L as a neutral molecule, in the gas"], "method": {"program": "The DFT code, in Gaussian basis sets, with all electrons and scalar relativity (X2C).", "structures": "Shapes, conformers and spins were searched with the learned potential OrbMol-v2. The lowest few of each spin were then relaxed in PBE0-D3(BJ), which also gave the harmonic vibrations. That used x2c-TZVPPall on C and H, and the energies' basis on other atoms.", "energies": "Single points on those structures, each with a search for lower electronic states, in x2c-TZVPPall (quadruple zeta from K on) with added diffuse functions, and with no counterpoise correction. Open shells are unrestricted, and so is a singlet where that lowers it. Each species has the spin that is lowest in ωB97M-V, which is the main method. ωB97M(2) is a double hybrid. Its second-order term can fail badly for a partly filled d shell, above all in the first row.", "CCSD(T)": "On restricted Hartree–Fock orbitals, in x2c-TZVPPall, plus MP2's change on going to x2c-QZVPPall with added diffuse functions. Hf to Hg instead have cc-pwCVTZ-PP and cc-pwCVQZ-PP, with core potentials. The valence is correlated, with any shells just under it, and the rest is frozen. It isn't extrapolated to a complete basis.", "thermal_terms": "An ideal gas at 1 bar, of rigid rotors with PBE0-D3(BJ)'s unscaled harmonic vibrations. The entropy of modes under about 100 cm⁻¹ is damped by Grimme's formula. Only one conformer counts, so entropies and free energies of floppy molecules are rough. All the methods share these terms, and the spin–orbit shift.", "charges_and_bond_orders": "Intrinsic charges and spin populations come from the DFT code's own form of intrinsic atomic orbitals, and bond orders are Wiberg–Mayer indices in similar orbitals.", "spin_orbit_coupling": "Its shift is that of self-consistent two-component PBE0, in a triple-zeta basis with spin–orbit core potentials on heavy atoms. A light degenerate radical has its first-order lowering instead, and a free F, Cl or Br atom has its hydride's shift plus that lowering (an atom's from the DFT code's built-in PBE atom)."}, "check_against_measurements": "On 25 measured binding enthalpies of neutral ligands (mostly CO on transition metals, and amines and ethers on group 13), ωB97M-V is off by a mean of 13 kJ/mol (12%), and misses the marks that were set beforehand. Its changes between like molecules are 52% off, and 23 of the 27 clear ones have the right sign. The other methods' mean errors are PBE0-D3(BJ) 14% (a miss), r²SCAN-D4 17% (a miss), ωB97M(2) 27% (a miss), CCSD(T) 9.9% on 18. CCSD(T)'s leaves out 2 cases with a free Cu atom or opposed spins, withheld by a rule made after this check showed that such values can be far off.", "check_of_the_search": "Of 139 random reactions that were searched again, with 2.5 times the effort and other random starts, 0 of 263 species and 2 of 32 saddles came out over 4 kJ/mol lower. The largest fall in a barrier was 41 kJ/mol (13%). The reaction enthalpies moved by a mean of 0.1 kJ/mol (0.04%). That leaves out 1 whose repeat hadn't ended.", "products_less_reactants": {"enthalpy_at_298_K_kJ_per_mol": {"ωB97M-V": 115.2, "PBE0-D3(BJ)": 111.2, "r²SCAN-D4": 109.8, "ωB97M(2)": 123.9, "CCSD(T)": 123.7}, "agreement": "The 5 values agree on its sign. They span 14 kJ/mol, or 12% of ωB97M-V's.", "its_parts_kJ_per_mol": {"ωB97M-V electronic energy": 125.5, "spin–orbit shift": -0.5, "PBE0-D3(BJ) zero-point energy": -11.3, "heating to 298 K": 1.5}, "PBE0-D3(BJ)_entropy_at_298_K_J_per_mol_K": 175, "ωB97M-V_Gibbs_energy_at_1_bar_kJ_per_mol": {"298 K": 63, "500 K": 27, "700 K": -8}, "D3(BJ)_dispersion's_part_of_PBE0's_value_kJ_per_mol": 28.2}, "the_broken_bond_in_PBE0-D3(BJ)": {"ligand": "NHMe2", "distances_Å": {"Mo–N": 2.352}, "bond_order": 0.36, "relaxed_force_constant_N_per_m": 88, "ligand's_intrinsic_charge_e": 0.24, "ligand's_Bader_charge_e": 0.17, "electronic_energy_to_part_the_unrelaxed_fragments_kJ_per_mol": 172, "their_relaxation_afterwards_kJ_per_mol": {"the rest": -45, "the ligand": -5}}, "ceilings_on_the_rate": {"method": "A rough ceiling, as no path was searched: the equilibrium constant, times the rate at which the two products would rejoin if every collision of hard spheres 5 Å across did so, and at most kT/h. A barrier to rejoining, a change of spin or the need to line up makes the real rate lower, perhaps by powers of ten. It's the forward rate alone, in the high-pressure limit, so a small molecule at a reactor's pressure can be far slower, and a surface far faster. The rates aren't checked against measurements, and an error of 10 kJ/mol changes one 8-fold at 300 °C. The methods share their entropies, whose error can be tenfold too, and isn't in the spread.", "200 °C": {"log10_of_the_rate_per_s": {"ωB97M-V": 6.3, "PBE0-D3(BJ)": 6.7, "r²SCAN-D4": 6.9, "ωB97M(2)": 5.3, "CCSD(T)": 5.3}, "spread_across_methods_in_powers_of_ten": 1.6, "in_ωB97M-V": {"set_by": "the products' parting", "ΔH_kJ_per_mol": 114, "log10_of_the_prefactor_of_exp(−ΔH/RT)_per_s": 18.8}}, "300 °C": {"log10_of_the_rate_per_s": {"ωB97M-V": 8.5, "PBE0-D3(BJ)": 8.8, "r²SCAN-D4": 8.9, "ωB97M(2)": 7.7, "CCSD(T)": 7.7}, "spread_across_methods_in_powers_of_ten": 1.3, "in_ωB97M-V": {"set_by": "the products' parting", "ΔH_kJ_per_mol": 113, "log10_of_the_prefactor_of_exp(−ΔH/RT)_per_s": 18.7}}, "400 °C": {"log10_of_the_rate_per_s": {"ωB97M-V": 10.0, "PBE0-D3(BJ)": 10.3, "r²SCAN-D4": 10.4, "ωB97M(2)": 9.3, "CCSD(T)": 9.3}, "spread_across_methods_in_powers_of_ten": 1.1, "in_ωB97M-V": {"set_by": "the products' parting", "ΔH_kJ_per_mol": 112, "log10_of_the_prefactor_of_exp(−ΔH/RT)_per_s": 18.6}}}, "species": [{"species": "MoCl5(NHMe2)", "name": "pentachloro(dimethylamine)molybdenum", "formula": "C2H7Cl5MoN", "spin": "doublet", "⟨S²⟩_in_ωB97M-V": 0.757, "starts_relaxed": {"by the learned potential": 40, "by DFT, until clearly higher": 1}, "in_PBE0-D3(BJ)": {"bonds_to_the_centre": [{"ligand": "Cl", "count": 2, "distances_Å": {"Mo–Cl": 2.292}, "bond_order": 0.89, "relaxed_force_constant_N_per_m": 182, "ligand's_intrinsic_charge_e": -0.31}, {"ligand": "Cl", "count": 1, "distances_Å": {"Mo–Cl": 2.218}, "bond_order": 1.06, "relaxed_force_constant_N_per_m": 260, "ligand's_intrinsic_charge_e": -0.18}, {"ligand": "Cl", "count": 2, "distances_Å": {"Mo–Cl": 2.313}, "bond_order": 0.82, "relaxed_force_constant_N_per_m": 175, "ligand's_intrinsic_charge_e": -0.34}, {"ligand": "NHMe2", "count": 1, "distances_Å": {"Mo–N": 2.352}, "bond_order": 0.36, "relaxed_force_constant_N_per_m": 88, "ligand's_intrinsic_charge_e": 0.24}], "angles_degrees": {"Cl–Mo–Cl": [87, 89, 91, 96, 100, 164], "Cl–Mo–N": [79, 86, 172]}, "centre's_charge_e": {"intrinsic": 1.24, "Bader": 2.15}, "centre's_intrinsic_spin_population": 0.92, "dipole_moment_D": 4.0, "highest_filled_level_eV": -7.26, "orbital_gap_eV": 2.5, "zero_point_energy_kJ_per_mol": 272.0, "entropy_at_298_K_J_per_mol_K": 498, "strongest_harmonic_infrared_bands_[cm⁻¹,km/mol]": [[358, 61], [382, 253], [413, 95], [422, 77], [3055, 66]], "atoms_Å": "Mo 0.000 0.000 0.000; Cl 1.000 -0.383 -2.026; Cl -2.083 0.358 -0.673; Cl -0.440 0.223 2.260; Cl -0.061 -2.277 0.251; Cl 0.673 2.209 -0.129; C 2.483 -1.293 1.744; N 2.168 -0.132 0.901; C 3.296 0.155 0.004; H 3.415 -1.115 2.288; H 1.675 -1.470 2.448; H 2.602 -2.171 1.112; H 2.059 0.669 1.516; H 3.089 1.049 -0.578; H 3.436 -0.684 -0.674; H 4.208 0.299 0.589"}}, {"species": "MoCl5", "name": "molybdenum pentachloride", "formula": "Cl5Mo", "spin": "doublet", "⟨S²⟩_in_ωB97M-V": 0.757, "starts_relaxed": {"by the learned potential": 16, "by DFT, until clearly higher": 6}, "in_PBE0-D3(BJ)": {"bonds_to_the_centre": [{"ligand": "Cl", "count": 2, "distances_Å": {"Mo–Cl": 2.229}, "bond_order": 1.02, "relaxed_force_constant_N_per_m": 234, "ligand's_intrinsic_charge_e": -0.21}, {"ligand": "Cl", "count": 2, "distances_Å": {"Mo–Cl": 2.291}, "bond_order": 0.89, "relaxed_force_constant_N_per_m": 210, "ligand's_intrinsic_charge_e": -0.31}, {"ligand": "Cl", "count": 1, "distances_Å": {"Mo–Cl": 2.205}, "bond_order": 1.07, "relaxed_force_constant_N_per_m": 226, "ligand's_intrinsic_charge_e": -0.17}], "angles_degrees": {"Cl–Mo–Cl": [89, 93, 119, 121, 174]}, "centre's_charge_e": {"intrinsic": 1.2, "Bader": 2.09}, "centre's_intrinsic_spin_population": 0.89, "dipole_moment_D": 0.82, "highest_filled_level_eV": -7.73, "orbital_gap_eV": 2.44, "zero_point_energy_kJ_per_mol": 17.7, "entropy_at_298_K_J_per_mol_K": 401, "strongest_harmonic_infrared_bands_[cm⁻¹,km/mol]": [[151, 13], [180, 4], [396, 198], [429, 148], [452, 115]], "atoms_Å": "Mo 0.000 0.000 0.000; Cl -1.721 0.029 -1.417; Cl -1.262 -1.284 1.418; Cl 0.102 1.559 1.590; Cl 1.571 -1.539 -0.168; Cl 1.106 1.438 -1.401"}}, {"species": "HNMe2", "name": "dimethylamine", "formula": "C2H7N", "smiles": "CNC", "spin": "singlet"}], "run_times": ["search over shapes, conformers and spins, with the learned potential OrbMol-v2, 3 runs (6 to 16 atoms): 16 to 108 s each on 4 vCPUs (AMD EPYC).", "PBE0-D3(BJ) relaxations and vibrations, in the DFT code (16 atoms): 1,463 s on 8 vCPUs (AMD EPYC).", "single points in four functionals, with PBE0's charges and bond orders, in the DFT code (16 atoms): 332 s on 8 vCPUs (AMD EPYC).", "PBE0-D3(BJ) relaxations and vibrations, in the DFT code, 2 runs (6 to 10 atoms): 17 to 1,957 s each on 4 vCPUs (AMD EPYC).", "single points in four functionals, with PBE0's charges and bond orders, in the DFT code, 2 runs (6 to 10 atoms): 28 to 144 s each on 4 vCPUs (AMD EPYC).", "PBE0 single points without and with spin–orbit coupling, in the DFT code (16 atoms): 160 s on 8 vCPUs (AMD EPYC).", "CCSD(T) in a triple-zeta basis, and MP2 in a quadruple-zeta one, in the DFT code (16 atoms): 202 s on one H200.", "PBE0 single points without and with spin–orbit coupling, in the DFT code, 2 runs (6 to 10 atoms): 4 to 94 s each on 4 vCPUs (AMD EPYC).", "CCSD(T) in a triple-zeta basis, and MP2 in a quadruple-zeta one, in the DFT code (6 atoms): 484 s on 16 vCPUs (AMD EPYC).", "CCSD(T) in a triple-zeta basis, and MP2 in a quadruple-zeta one, in the DFT code (10 atoms): 11 s on 8 vCPUs (AMD EPYC).", "PBE0-D3(BJ) single points of the two unrelaxed fragments, in the DFT code (6 atoms): 19 s on 8 vCPUs (AMD EPYC)."]}